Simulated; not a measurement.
{"formula": "La3BiCu2O8", "space_group": "P4mm", "property": "magnetic ground state among collinear orders", "method": {"name": "r²SCAN", "program": "dft", "known_error": "On oxides and halides that come out as metals without a U in our tests, it told rightly whether a magnet has a net moment or is an antiferromagnet in 25 of 44, and gave moments to 32 of 38 that have no magnetic order. Its competing phases and elements may have used one too. Put on one zero, their energies agreed within 0.13 meV per atom in nine of ten, but about one magnetic run in fifty ended in another state."}, "notes": ["The moments are spins alone, and a site's is that within a sphere whose radius is about 0.4 of its atom's shortest bond.", "A label such as Cu1 counts that element's sites, in the structure's order.", "The values with spin–orbit coupling rest on a further run, with no atom moved and the spins started along c. All the others leave it out.", "r²SCAN binds monovalent Cu in oxides too weakly against divalent Cu and the metal, by about 0.1 eV for each Cu atom in our test against measurement. So it makes Cu₂O unstable against CuO and Cu, though the real one is stable.", "Without a U, r²SCAN can turn an insulating oxide or halide with moments into a metal.", "r²SCAN can give a metal moments that are too large, or that the real one lacks, and can choose the wrong order."], "caution": "Some of these results are doubtful; see the notes after them.", "structure": {"cell": {"a": 3.977, "c": 12.587}, "sites": [["La", "1a", 0, 0, 0], ["La", "1a", 0, 0, 0.2972], ["La", "1b", 0.5, 0.5, 0.5021], ["Bi", "1b", 0.5, 0.5, 0.7989], ["Cu", "1a", 0, 0, 0.6477], ["Cu", "1b", 0.5, 0.5, 0.1441], ["O", "2c", 0.5, 0, 0.141], ["O", "2c", 0.5, 0, 0.3955], ["O", "2c", 0.5, 0, 0.6426], ["O", "2c", 0.5, 0, 0.8927]], "relaxed_in": "r²SCAN", "starting_structure": "a calculated one, made by putting other elements into a structure from the Materials Project or the Crystallography Open Database and relaxing it with the learned potential PET-OMat"}, "values": {"magnetic_order": "antiferromagnetic", "kind_of_order_is_decided_in_this_method": true, "net_moment_μB_per_formula_unit": 0.0, "site_moments_μB": {"Cu1": [0.46, -0.46], "Cu2": [0.45, -0.45]}, "with_spin_orbit": {"sizes_of_spin_moments_μB": {"Cu": 0.46}}, "without_it_on_the_same_k_points": {"sizes_of_spin_moments_μB": {"Cu": 0.46}}, "list_of_orders": [{"order": "the ground state's order (spins opposed in all of the Cu1–Cu1 pairs at 3.97 Å and all of the Cu2–Cu2 pairs at 3.97 Å)", "energy_meV_per_magnetic_atom": -35}, {"order": "another order (0.2 μB on only half of the Cu)", "energy_meV_per_magnetic_atom": 0.0}, {"order": "parallel spins (0.1 μB on Cu)", "energy_meV_per_magnetic_atom": 0}]}, "ground_state": {"method": "r²SCAN", "program": "dft", "energy_above_hull_meV_per_atom": 39}, "notes_on_the_results": {"notes": ["By their coarse meshes of k-points, the list's energies can be several meV off.", "Spins are opposed in all of the Cu1–Cu1 pairs at 3.98 Å and in all of the Cu2–Cu2 pairs at 3.98 Å. The spins form alternating (110) layers, 2.8 Å apart. The pairs that O bridges at over 140° are Cu–O–Cu at 3.98 Å (176 to 178°), all opposed.", "This is the lowest state found from seven collinear starts. The list's distances and energies, per Cu, are from rougher runs with fewer k-points, on the structure relaxed from parallel spins. With the two compared states relaxed and with the full k-points, this state lies 37 meV per Cu below parallel spins. The list leaves out further states, from +4.0 up."]}}